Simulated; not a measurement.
{"formula": "LaVN3", "space_group": "P1", "property": "relaxed structure and formation energy", "method": {"name": "r²SCAN", "program": "dft", "known_error": "On compounds other than oxides and halides in our tests, it missed measured formation enthalpies by 0.06 eV per atom and volumes by 1.6% on average. Its competing phases and elements may have used any of our builds. Put on one zero, their energies agreed within 0.13 meV per atom in nine of ten, but about one magnetic run in fifty ended in another state."}, "notes": ["A learned potential took the relaxation's first steps, and DFT finished it. No distortion of lower symmetry was looked for, except any that an order of spins or orbitals brings, so the crystal may be unstable against one.", "The hull is built from a list of measured and predicted phases of these elements, in the same method. Most of those were relaxed by a learned potential and then loosely by DFT, which in a few left the potential's cell as it was.", "In our tests the cohesive energies of 22 transition metals missed by 0.4 eV per atom on average, and a compound carries its elements' errors in proportion.", "A label such as La1 counts that element's sites, in the structure's order.", "The formation energy is relative to double hcp La, bcc V and N₂ molecules.", "Our list of phases has no other structure of this formula, so none was compared.", "The relaxed crystal is itself among the listed phases, one from the Materials Project."], "values": {"formation_energy_eV_per_atom": -1.255, "energy_above_hull_meV_per_atom": 52, "cohesive_energy_eV_per_atom": 5.85, "band_gap_eV": 0.88, "gap_is_direct": false, "least_direct_gap_eV": 1.28, "density_g_per_cm3": 5.98, "volume_Å3_per_atom": 12.88, "magnetic_order": "none", "dimensions_of_bonding": 3, "is_polar": true, "nearest_neighbours_Å": {"N–N": 1.41, "V–N": 1.71, "La–N": 2.5}, "neighbours": {"La1": "11 N (8 at 2.51 to 2.84 and 3 at 3.22 to 3.44 Å), 7 V at 3.38 to 3.56 Å and 4 La (2 at 3.62, 1 at 3.67 and 1 at 3.74 Å) [1 more N at 3.74 Å]", "La2": "9 N at 2.50 to 3.38 Å, 7 V at 3.35 to 3.66 Å and 4 La (2 at 3.62, 1 at 3.67 and 1 at 3.74 Å) [1 more N at 3.60 Å]", "V1": "5 N (2 at 1.71 to 1.78 and 3 at 2.03 to 2.07 Å, the nearest two 107° apart) and 7 La at 3.35 to 3.57 Å", "V2": "5 N at 1.72 to 2.00 Å, 7 La at 3.38 to 3.66 Å and 3 V (1 at 3.59 and 2 at 3.62 Å)", "N1": "2 V at 1.78 and 2.03 Å (143° apart) and 2 La at 2.51 and 2.56 Å", "N2 and N3": "1 N at 1.41 Å, 2 V at 1.96 to 2.07 Å and 2 La at 2.51 to 2.89 Å", "N4": "1 V at 1.71 Å and 4 La (2 at 2.50 to 2.52 and 2 at 2.84 to 3.02 Å)", "N5": "2 V at 1.80 and 2.07 Å (155° apart) and 4 La (2 at 2.51 to 2.57 and 2 at 3.22 to 3.24 Å)", "N6": "1 V at 1.72 Å and 4 La at 2.57 to 2.72 Å"}, "lowest_mixture_of_other_formulas": [{"formula": "La3V2N6", "space_group": "I4/mmm", "share_of_atoms": 0.733, "formation_energy_eV_per_atom": -1.533, "structure_is_from": "the Materials Project"}, {"formula": "N2", "space_group": "Pa-3", "share_of_atoms": 0.133, "formation_energy_eV_per_atom": -0.016, "structure_is_from": "the Materials Project"}, {"formula": "VN", "space_group": "P-6m2", "share_of_atoms": 0.133, "formation_energy_eV_per_atom": -1.355, "structure_is_from": "the Materials Project"}], "energy_above_that_mixture_meV_per_atom": 52}, "structure": {"cell": {"a": 3.616, "b": 5.977, "c": 6.25, "alpha": 106.29, "beta": 96, "gamma": 91}, "sites": [["La", "1a", 0, 0, 0], ["La", "1a", 0.0647, 0.5448, 0.4575], ["V", "1a", 0.5254, 0.5002, 0.9764], ["V", "1a", 0.5897, 0.0312, 0.479], ["N", "1a", -0.0029, 0.4365, 0.036], ["N", "1a", 0.1209, 0.048, 0.6126], ["N", "1a", 0.4158, 0.1611, 0.7761], ["N", "1a", 0.5198, 0.6774, 0.8028], ["N", "1a", 0.5505, 0.7415, 0.2881], ["N", "1a", 0.5533, 0.2165, 0.3125]], "relaxed_in": "r²SCAN", "before_relaxation": {"source": "a calculated one from the Materials Project", "space_group": "P1", "cell": {"a": 3.63, "b": 6.025, "c": 6.329, "alpha": 106.96, "beta": 96.41, "gamma": 90.84}, "sites": [["La", "1a", 0, 0, 0], ["La", "1a", 0.0742, 0.5434, 0.4573], ["V", "1a", 0.5253, 0.499, 0.9815], ["V", "1a", 0.5966, 0.0285, 0.4818], ["N", "1a", 0.0019, 0.4326, 0.0402], ["N", "1a", 0.1261, 0.0456, 0.6162], ["N", "1a", 0.4186, 0.1577, 0.7794], ["N", "1a", 0.5142, 0.6787, 0.8102], ["N", "1a", 0.5554, 0.7346, 0.294], ["N", "1a", 0.5592, 0.2126, 0.3139]]}}, "notes_on_the_results": {"notes": ["Through its 11 N, La1 shares faces with 5 La and 2 V, edges with 6 V, and corners with 9 La. Through its 9 N, La2 shares faces with 5 La, edges with 6 V, and corners with 9 La and 2 V. Through its 5 N, V1 shares faces with 2 La, edges with 4 La, and corners with 2 La and 4 V (V–N–V 125 to 155°). Through its 5 N, V2 shares edges with 8 La, and corners with 4 V (V–N–V 125 to 155°).", "No lower state came from starting with parallel spins.", "The band gap is indirect, from the zone-boundary point k = (0.5, 0.5, −0.5) to Γ. The least direct gap lies at Γ. Here k is in the reciprocal axes of the conventional cell.", "At its size, the gap in r²SCAN is typically 20 to 40% too narrow, by our tests, and can be under half the real one."]}, "run_times": {"relaxation_and_ground_state": ["The learned potential PET-OMat, first guess at the structure, which DFT may not use (10 atoms): 11 s on 4 vCPUs (AMD EPYC).", "r²SCAN single point, 3 runs (10 atoms): from 12 s (96 k-points, light settings) to 21 s (96 k-points, spin-polarised, light settings) on 4 vCPUs (AMD EPYC), summing to 53 s.", "r²SCAN single point, 2 runs (10 atoms): 13 s (300 k-points) and 17 s (360 k-points) on 16 vCPUs (AMD EPYC).", "r²SCAN relaxation (10 atoms, 160 k-points, 8 steps): 18 s on 16 vCPUs (AMD EPYC).", "r²SCAN single point with band energies (10 atoms, 200 k-points, bands at 530 k-points): 22 s on 16 vCPUs (AMD EPYC).", "r²SCAN single point with band energies (10 atoms, 200 k-points, bands at 29 k-points): 26 s on 4 vCPUs (AMD EPYC).", "Together these used 25 vCPU-minutes."]}}